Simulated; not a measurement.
{"step": "H in the O vacancy → the vacancy + H on a nearby anion, in a cell of charge +1", "site": "a vacancy of O", "place": "0.6 Å into the amorphous SiO₂ from interface 1, monoclinic HfO₂(001) under amorphous SiO₂", "stack": "monoclinic HfO₂(001) on amorphous SiO₂", "series": ["the reactions of one O vacancy (at O266, a vacancy of O) in a stack of monoclinic HfO₂(001) on amorphous SiO₂, by the reagent", "the step H in the O vacancy → the vacancy + H on a nearby anion, in a cell of charge +1, at the O vacancy of amorphous SiO₂ in a stack of monoclinic HfO₂(001) on amorphous SiO₂, by its depth at interface 1, monoclinic HfO₂(001) under amorphous SiO₂"], "model": "The clean cell has 267 atoms and is 11.5 × 11.6 Å in the plane. It repeats 13 Å of monoclinic HfO₂ and 14 Å of amorphous SiO₂, with no vacuum. The periodic stack has 13 Å of monoclinic HfO₂(001), at its own lattice, and 14 Å of amorphous SiO₂, with two abrupt interfaces and no hydrogen. The glass was melted and quenched between the crystal's faces, with springs to keep the crystal whole, on the learned potential NEP89, and then annealed on the learned potential PET-MAD, while a restraint kept the layers from polarising along the normal. This one was chosen from 8 that r²SCAN relaxed, by their energies, gaps, built-in fields and odd coordinations. r²SCAN aged it by keeping whichever of 377 local disturbances lowered it, and relaxed its atoms and its period. It is one model of many possible local structures.", "method": "Plane-wave PAW DFT in our DFT code, with waves that fade out about a cutoff of 510 eV and end at 561, the one k-point (¼, ¼, ¼) and 0.01 eV of Gaussian smearing. A model of springs sketched routes for this step, with its possible partners and the sides from which they meet. A learned potential followed those, and proposed 4 routes. The meta-GGA r²SCAN took a single point at each one's top, and relaxed the ends of each, with all atoms free in a fixed lattice. It ran a climbing-image nudged elastic band of five inner images on 3 of them, and the one with about the lowest top is given, with a preference for the named bonds and for low ends. The screened hybrid HSE06 then relaxed that route's ends and band again. The values in the double range-separated hybrid HISS are single points on HSE06's structures. A charge's periodic images are removed by this study's own solution of Komsa and Pasquarello's model for layered dielectrics. A band edge is the bulk's in the same functional, lined up by the potential in its layer. Every functional's start, top and end were solved with a search for lower electronic states. This is one step at one site of one model, and another mechanism can be lower. The energies have no vibrations, tunnelling or temperature.", "known_errors": "Against 10 measured activation energies of H₂'s reaction with dangling bonds and of the H's loss, with zero-point terms, HSE06 was 0.35 eV off on average (16% of their size). That missed our marks, but beat predicting no change between like cases. The others' mean misses were: HISS 0.36 eV (17%), r²SCAN 0.39 eV (18%). At the Si and Ge of a channel, its barriers counted from H₂ in the gas were on average 0.33 eV too low (21%), and its energies to free an H atom 0.48 eV too high (18%). Some of the measured barriers count from H₂ dissolved in the oxide, which could move that first error by 0.1 eV (6%) either way. Those are all in Si, SiGe, SiC or SiO₂, and no other material's, passivant's or step's energy was checked. In 162 cases drawn at random, a wider search from another seed found a top over 0.1 eV lower in r²SCAN for 11, by up to 1.05 eV (65% of its barrier). In 124 cases, VASP's r²SCAN barrier on the same structures differed by 0.01 eV on average (0.9%).", "conventions": "The reaction energy is the end's less the start's. Each is this route's own local minimum, with the reactants or the products side by side, and their lowest form can lie well under it. Atoms keep their numbers in the clean stack, but for added ones and the site's own H, which follow those, and z runs across the layers. Each near atom is given in one periodic image, so a bond may cross the cell's edge. An IAO charge is an atom's charge in our DFT code's intrinsic atomic orbitals. This thin cell's gap is wider than the bulk's, so it can hold a carrier on atoms that it would leave in a thick layer.", "bonds_in_HSE06": {"broken": ["Hf50–H268", "Si166–H268"], "formed": ["Hf50–Si166", "O138–H268"]}, "barrier_eV": {"HSE06": 2.14, "HISS": 2.33, "r²SCAN": 2.22}, "reverse_barrier_eV": {"HSE06": 0.88, "HISS": 0.96, "r²SCAN": 0.83}, "reaction_energy_eV": {"HSE06": 1.25, "HISS": 1.37, "r²SCAN": 1.4}, "agreement_of_the_functionals": {"spread_of_the_barrier": "0.19 eV, or 9% of HSE06's barrier", "all_give_the_reaction_energy_one_sign": true}, "paths": {"HSE06": {"distance_along_it_angstrom": [0.0, 1.04, 2.14, 3.05, 3.83, 5.03, 6.16], "uncorrected_energy_eV": [0.0, 0.25, 1.7, 2.15, 2.08, 1.57, 1.25], "lengths_angstrom": {"Hf50–Si166": [3.37, 3.35, 3.17, 2.95, 2.88, 2.86, 2.88], "Hf50–H268": [2.12, 2.02, 2.18, 2.79, 3.39, 4.19, 4.51], "O138–H268": [2.63, 2.55, 2.13, 1.87, 1.48, 0.96, 0.97], "Si166–H268": [1.51, 1.5, 1.61, 1.99, 2.2, 2.33, 2.44]}}, "r²SCAN": {"distance_along_it_angstrom": [0.0, 1.23, 2.3, 3.43, 4.16, 5.31, 6.47], "uncorrected_energy_eV": [0.0, 0.28, 1.67, 2.22, 2.25, 1.65, 1.39], "lengths_angstrom": {"Hf50–Si166": [3.37, 3.34, 3.17, 2.91, 2.88, 2.86, 2.88], "Hf50–H268": [2.12, 2.01, 2.19, 3.08, 3.42, 4.26, 4.5], "O138–H268": [2.64, 2.54, 2.14, 1.79, 1.25, 0.97, 0.97], "Si166–H268": [1.51, 1.5, 1.6, 2.09, 2.16, 2.35, 2.44]}}}, "hydrogen's_vibrations_in_r²SCAN": {"moving_atoms_with_all_others_held": ["H268"], "harmonic_modes_per_cm": {"start": [857, 1063, 2057], "top": [226, 1146, 1744], "end": [649, 904, 3518]}, "note": "The top's unstable mode needs atoms that are held here, so it isn't among these, and the top's zero-point term keeps a mode too many.", "zero_point_energy_to_add_eV": {"barrier": {"H": -0.053, "D": -0.038}, "reverse_barrier": {"H": -0.121, "D": -0.086}, "reaction_energy": {"H": 0.068, "D": 0.048}}}, "rates": {"about": "Estimates as (kT/h) exp(−barrier/kT), with any zero-point term above, and with no entropy or tunnelling. They are for atoms that already lie as at that end, so the supply of a reactant isn't in them. A barrier under 0.15 eV has none, nor has a path with no top between its ends, or an end that is held or that lies over a dip. The isotope ratio is from the harmonic partition functions of the modes above. An error of 0.1 eV is a factor of 18 at 125 °C, and of 6 at 400 °C.", "forward at 125 °C": {"log10_per_second": {"HSE06": -13.5, "HISS": -15.9, "r²SCAN": -14.5}, "spread_in_decades": 2.4, "rate_over_that_with_D_for_every_moving_H": 1.3}, "forward at 400 °C": {"log10_per_second": {"HSE06": -2.5, "HISS": -3.9, "r²SCAN": -3.1}, "spread_in_decades": 1.4, "rate_over_that_with_D_for_every_moving_H": 1.1}, "reverse at 125 °C": {"log10_per_second": {"HSE06": 3.3, "HISS": 2.3, "r²SCAN": 3.9}, "spread_in_decades": 1.6, "rate_over_that_with_D_for_every_moving_H": 2.5}, "reverse at 400 °C": {"log10_per_second": {"HSE06": 7.5, "HISS": 6.9, "r²SCAN": 7.8}, "spread_in_decades": 0.9, "rate_over_that_with_D_for_every_moving_H": 1.7}}, "electrons_in_HSE06": {"gap of monoclinic HfO₂, eV": 5.68, "start": {"iao_charges": {"H268": -0.24, "Si166": 1.61, "Hf50": 1.58, "O138": -0.86}, "localised orbitals over the valence edge of monoclinic HfO₂": [{"eV": 5.56, "spin": "both", "filling": 0.0, "largest_shares": {"Hf50": 0.22, "Hf43": 0.16, "O111": 0.04, "Hf41": 0.04}}]}, "top": {"iao_charges": {"H268": 0.33, "Si166": 1.07, "Hf50": 1.48, "O138": -0.86}, "localised orbitals over the valence edge of monoclinic HfO₂": [{"eV": 1.44, "spin": "both", "filling": 1.0, "largest_shares": {"Si166": 0.34, "Hf50": 0.14, "H268": 0.11, "O138": 0.09}}, {"eV": 5.56, "spin": "both", "filling": 0.0, "largest_shares": {"Hf50": 0.32, "Hf43": 0.1}}]}, "end": {"iao_charges": {"H268": 0.39, "Si166": 1.06, "Hf50": 1.49, "O138": -0.77}, "localised orbitals over the valence edge of monoclinic HfO₂": [{"eV": 1.44, "spin": "both", "filling": 1.0, "largest_shares": {"Si166": 0.44, "Hf50": 0.14, "O255": 0.08, "O265": 0.07}}, {"eV": 5.58, "spin": "both", "filling": 0.0, "largest_shares": {"Hf50": 0.27, "Hf43": 0.14, "O111": 0.04}}]}}, "ends_in_HSE06": {"start": [{"atom": "H268", "bonds_angstrom": {"Si166": 1.515, "Hf50": 2.122}, "bond_angles_degrees": [135.4]}, {"atom": "Si166", "bonds_angstrom": {"H268": 1.515, "O265": 1.601, "O260": 1.61, "O138": 1.643}, "bond_angles_degrees": [94.9, 98.0, 106.5, 112.9, 116.1, 127.5]}, {"atom": "Hf50", "bonds_angstrom": {"O130": 2.012, "O111": 2.043, "O135": 2.121, "H268": 2.122, "O104": 2.153, "O133": 2.227, "O255": 2.277}}, {"atom": "O138", "bonds_angstrom": {"Si166": 1.643, "Hf45": 2.181, "Hf47": 2.235}, "bond_angles_degrees": [102.5, 103.6, 140.6]}], "end": [{"atom": "H268", "bonds_angstrom": {"O138": 0.967}}, {"atom": "Si166", "bonds_angstrom": {"O260": 1.648, "O265": 1.663, "O138": 1.843, "Hf50": 2.881}, "bond_angles_degrees": [86.0, 104.1, 105.5, 109.9, 111.4, 130.7]}, {"atom": "Hf50", "bonds_angstrom": {"O130": 2.036, "O111": 2.104, "O135": 2.122, "O133": 2.221, "O104": 2.27, "O255": 2.346, "Si166": 2.881}}, {"atom": "O138", "bonds_angstrom": {"H268": 0.967, "Si166": 1.843, "Hf45": 2.428, "Hf47": 2.451}, "bond_angles_degrees": [95.8, 101.0, 102.6, 116.9, 117.3, 122.1]}]}, "near_atoms_in_HSE06_angstrom": {"start": {"H268": [-0.43, -1.92, 0.19], "O255": [0.6, -0.01, -0.84], "O138": [-1.79, 0.29, -0.29], "Si166": [-1.7, -1.15, 0.49], "Si157": [1.88, 0.07, 0.15], "Hf45": [-0.68, 1.48, -1.74], "O133": [2.39, -1.45, -0.13], "O194": [1.47, 0.61, 1.62], "Hf50": [0.8, -2.17, -1.52], "O260": [-1.64, -1.4, 2.08], "Si184": [0.81, 2.02, 2.1], "O202": [-0.73, 1.87, 2.53], "O146": [0.8, 3.03, 0.83], "O249": [-1.26, 3.05, -0.73], "O265": [-2.88, -1.9, -0.29], "O130": [-1.0, -2.86, -2.09], "O117": [-2.57, 1.16, -2.71], "Hf47": [-3.87, 0.29, -1.09], "Si160": [-1.92, -0.95, 3.63], "O135": [1.69, -3.86, -0.59], "O245": [-4.14, 0.14, 0.9], "O197": [-3.29, 2.31, 2.13], "Si163": [-1.91, 2.99, 2.58], "Si155": [-4.01, 0.85, 2.32], "O105": [-3.31, -1.37, -3.0], "Hf41": [-3.07, -3.15, -1.84]}, "top, those over 0.1 Å from the start": {"H268": [0.0, 0.0, 0.0], "O255": [0.64, 0.63, -0.39], "O138": [-1.8, 0.25, -0.46], "Si166": [-1.47, -1.31, 0.27], "Si157": [2.06, 0.23, 0.38], "Hf45": [-0.75, 1.62, -1.79], "O133": [2.23, -1.3, -0.07], "O194": [1.78, 0.78, 1.87], "Hf50": [0.75, -2.29, -1.41], "O260": [-1.51, -1.54, 1.91], "Si184": [0.93, 2.13, 2.25], "O202": [-0.61, 1.88, 2.62], "O146": [0.85, 3.11, 0.94], "O130": [-1.03, -2.98, -2.11], "O117": [-2.62, 1.22, -2.79], "Si160": [-1.82, -1.1, 3.45], "O245": [-4.22, 0.11, 0.83], "O197": [-3.15, 2.19, 2.01], "Si155": [-3.94, 0.78, 2.26]}, "end, those over 0.1 Å from the start": {"H268": [-1.65, 1.03, 0.75], "O255": [0.62, 0.13, -0.86], "O138": [-1.73, 0.4, 0.02], "Si166": [-1.39, -1.37, 0.39], "Hf45": [-0.64, 1.57, -1.81], "Hf50": [0.73, -2.14, -1.41], "O260": [-1.59, -1.66, 2.0], "O265": [-2.78, -1.7, -0.46], "O117": [-2.53, 1.05, -2.61], "Si160": [-1.89, -1.13, 3.52], "O245": [-4.31, 0.11, 0.87], "O197": [-3.22, 2.18, 2.05]}}, "other_routes_in_r²SCAN": ["Its top lies 0.00 eV over the given one's.", "Its top lies 0.23 eV over the given one's."], "run_times": ["r²SCAN relaxation in our DFT code (267 atoms): 128 s on 16 vCPUs (AMD EPYC).", "r²SCAN single point with a search for lower states in our DFT code, 4 runs (267 atoms): 174 to 759 s each on 32 vCPUs (AMD EPYC, AMD EPYC 9755).", "sketches of the reaction's routes from a model of springs: 3 s on 2 vCPUs (AMD EPYC).", "searches for saddles and their ends with a learned potential, and not DFT (267 atoms): 39 s on one shared H100.", "r²SCAN single point in our DFT code, 4 runs (267 atoms): 76 to 89 s each on 16 vCPUs (AMD EPYC).", "r²SCAN relaxation of a reaction's end in our DFT code, 8 runs (267 atoms): 144 to 801 s each on 16 vCPUs (AMD EPYC, Intel Xeon).", "r²SCAN elastic band in our DFT code, 3 runs (267 atoms): 1,213 to 1,785 s each on 32 vCPUs (Intel Xeon).", "HSE06 relaxation in our DFT code (267 atoms): 445 s on 32 vCPUs (AMD EPYC).", "HSE06 single point with a search for lower states in our DFT code (267 atoms): 61 s on one H200.", "HSE06 relaxation of a reaction's end in our DFT code, 2 runs (267 atoms): 894 to 1,063 s each on 32 vCPUs (AMD EPYC 9755).", "HSE06 elastic band in our DFT code (267 atoms): 3,179 s on 60 vCPUs (AMD EPYC).", "HSE06 single point with a search for lower states in our DFT code, 3 runs (267 atoms): 1,360 to 2,717 s each on 32 vCPUs (AMD EPYC, Intel Xeon).", "HISS single point with a search for lower states in our DFT code, 3 runs (267 atoms): 1,507 to 2,288 s each on 32 vCPUs (AMD EPYC, Intel Xeon).", "HISS single point with a search for lower states in our DFT code (267 atoms): 89 s on one H200.", "r²SCAN displacements of hydrogen in our DFT code, 3 runs (267 atoms): 559 to 710 s each on 16 vCPUs (AMD EPYC 9755, Intel Xeon 6975P-C)."]}